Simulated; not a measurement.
{"title": "A matched pair for the selective deposition of Ru: Ru(tmm)(CO)₃, with CF₃C₂H₄SH as the inhibitor, on Ru(0001) and on SiOCH", "precursor": "Ru(tmm)(CO)₃ [tricarbonyl(trimethylenemethane)ruthenium]", "inhibitor": "CF₃C₂H₄SH [3,3,3-trifluoropropanethiol]", "series": ["Selective deposition: Ru(tmm)(CO)₃ [tricarbonyl(trimethylenemethane)ruthenium], after each inhibitor, on two surfaces. The first is bare Ru(0001), and the second is methylated amorphous SiO₂ (a model of SiOCH), with 2.8 Si–CH₃ and 1.4 OH per nm²"], "method": "Plane-wave PAW DFT, on periodic slabs. Learned potentials quenched any glass and proposed the poses and paths, and r²SCAN+rVV10 refined the lowest, so it gives the structures, bond lengths and charges. The other functionals' energies are single points on those structures, with hybrids only where the slab has a gap. A lower pose or path may exist, and only a few sorts of first reaction were searched. On a layer those were up to three sorts at what is left of the surface, and one attack on the inhibitor.", "known_errors": "Such calculations failed our test of whether they predict a measured selectivity. A kinetic rule, which we fixed beforehand, turned their energies into a call of growth on one surface, on the other, or with no selectivity. It was right for 22 of 50 published cases (44%), where always saying “no selectivity” is right for 25. Of the 25 selective cases it got 6 and had 3 backwards, and it called 9 of the other 25 selective. Where all the functionals agreed it was right for 19 of 38. On 24 further cases it got 11, as does that same guess. This tests the slabs, the energies and that rule together, and says nothing of any one energy's accuracy. The simpler comparisons of rates that are given here weren't tested themselves, and neither they nor the methods' agreement should be read as a forecast of whether or where a film grows. Each surface is one small, ideal patch, which is taken to stay as it is. A rate is that of the most reactive site that was found, however scarce, so a face with few such sites can seem as reactive as one with many. Steps, grain boundaries, dirt, later reactions, the precursor's decomposition in the gas and the growth of nuclei are left out, so a ratio of first steps' rates isn't a film's selectivity. This method's transition states missed our check against measurements: r²SCAN+rVV10 put 18 of 19, mostly of small molecules on silicon and metals, lower against the gas than experiments do, and was off by 0.38 eV on average (76% of their mean size, or 3.7 decades in a rate at 250 °C), and rev-vdW-DF2 by 0.30 eV (59%). A second check judged r²SCAN+rVV10's mean errors by pass marks that we fixed beforehand. Its measurements are mostly of small molecules, and its desorptions mostly of weakly bound ones, near 200 K. The 55 free-energy barriers to desorption from metals were 22% off, mostly too high, which passes, but is no better than guessing one value for all (rev-vdW-DF2 was 30% off, mostly too low, and misses). Without Au and Ag r²SCAN+rVV10's error is 32%, which would miss. The 31 on bare oxides and graphite were 18% off, which passes (rev-vdW-DF2 was 29% off, and misses). The 20 prefactors of desorption were 1.5 decades off, mostly too high, which only just passes, but is no better than guessing one value for all. The 16 free-energy barriers to a first reaction on metals were 26% off, mostly too low, which misses (rev-vdW-DF2 was 26% off, mostly too low, and misses). The 14 free-energy barriers to a layer's decomposition on metals were 51% off, mostly too high, which misses, and is no better than guessing one value for all (rev-vdW-DF2 was 50% off, and misses). The worst was four times too high, in a perfect layer that left its fragments no free site, and 3 more layers gave no value. The 10 chances that a precursor reacts at a collision were 4.2 decades off, too high in 8, which misses, and is no better than guessing one value for all (rev-vdW-DF2 was 4.0 decades off, too high in 8, and misses). About half of those references are our estimates from the dose that saturates a face, whereas the calculation is for its best site. The 12 chances that H₂ or CH₄ reacts at a collision with a metal were 1.6 decades off, too high in 12, which passes (rev-vdW-DF2 was 1.0 decades off, too high in 10, and passes). The 43 full layers' densities were 27% off, which misses. On metals the outcome was right for 42 of 43 molecules that react on heating, and 18 of 27 that leave whole, which misses. Another 5 of its slowest cases hadn't ended. No rate was checked for a precursor of Mo, Ru or Hf, on a native oxide, or for any precursor on a layer. The SiOCH slab may not be in its lowest form. ", "definitions": "Energies are electronic ones, in eV, with no zero-point term. A binding energy, a top and a reaction energy count from the surface and the molecule apart, and are negative where they lie lower. A reaction's top is its highest saddle, or what stands in for one, and its products may lie higher still. Its barrier is that top above the whole molecule's bound state, as it's given. No barrier was searched between that state and the gas or a path's start, so the desorption barrier is taken as the binding's size. A reaction's values are those of the site where its path was followed, and its product may lie lower at another. A table of the fastest reaction's rates takes each method's own fastest at each temperature. But on a layer each reaction's way in from the gas was followed too, and gives the top where it's the harder step. A layer's loss counts from the intact layer, with any co-reactant apart. It's that of one of the better-held molecules, so a weaker one may go sooner, and the last ones later. A method that has no value for it is given r²SCAN+rVV10's in the fates. Those and the uptakes are a freshly dosed layer's, before any co-reactant. A star marks what is bound to the surface, and ·H a molecule or ligand that has taken up a hydrogen.", "rates": {"about": "Rates are by transition-state theory, from each named method's energies on r²SCAN+rVV10's structures, with a value for each temperature. The spread is the range of the methods' logarithms. rev-vdW-DF2 and optB88-vdW are close kin, so their agreement shows little. Gases are ideal, with their translation, rigid rotation, symmetry number and spin. Calculated vibrations are r²SCAN+rVV10's harmonic ones, of the whole molecule and of the surface's light atoms that it engages. A small imaginary one counts as real, and any under 50 cm⁻¹ is raised to that. Estimated vibrations come from a rule of ours, which turns a gas's rigid motions into soft vibrations and is fitted to calculated ones, so their prefactors are only typical ones. On 919 calculated states, most of them outside that fit, it misses the free energy's thermal part by 12% on average (about 13-fold in a rate at 280 °C), and by far more with bulky ligands, so it's shifted to match a like calculated state where there is one. For a bulky precursor that is bonded or reacting on an insulator's layer, that shift instead comes from fits of ours to how tightly its structure is held, made on about 4,000 calculated states. With each face left out in turn, they miss those states' thermal part by 5% on average (about threefold in a rate at 250 °C). They're less sure in the most crowded states, and at a top that is no saddle. On a conductor's layer the same fits are used, and are less sure, since they were made on insulators. They're corrected there by half of their mean miss on the clean face, for that precursor or else for others. Every site is taken to cover 0.2 nm², to match the calculated one, to ignore its neighbours and to trap each molecule that strikes it while it's empty. Desorption follows from that by detailed balance. “At once” marks a constant over kT/h, about 10¹³ s⁻¹, where this theory fails and no spread is given. A reaction's rate is how fast an unreacted site is converted for good, if that were its only reaction. A product can fall back until its by-product leaves, or until a further step uses it up, which is assumed to take a second. Only the time that a site spends unreacted is counted, so a rate can exceed that step's. A reaction with no barrier, whose product lies below the bound molecule, is taken straight from the gas, with no wait as that molecule, so its rate is an upper limit. A layer's group that leaves as a molecule counts as lost only once it's in the gas. An H atom that splits off an arriving molecule on a metal is assumed not to return. The rate includes the wait for a molecule, so it can't exceed the collisions, and methods that all reach that limit may still differ on the barrier. Tunnelling, other conformers and a weakly bound molecule's free gliding are left out, so the spread isn't the whole error. These are single steps on an ideal face, and not rates of growth.", "celsius": [150, 250, 350], "pressures_Pa": {"precursor": 10, "inhibitor": 100}}, "surfaces": {"Ru(0001)": {"is": "bare Ru(0001)", "work_function_eV": {"r²SCAN+rVV10": 5.15}}, "SiOCH": {"is": "methylated amorphous SiO₂ (a model of SiOCH), with 2.8 Si–CH₃ and 1.4 OH per nm²", "note": "This is one patch of 1.5 nm² of one glass, whose sites differ from each other and from other patches'. It has strained small rings, and hollows about 5 Å deep. Its methyls are all on top, where a real low-k film also has them inside, and often pores.", "slab's_band_edges_from_the_vacuum_eV": {"r²SCAN+rVV10": {"highest_filled": -7.73, "lowest_empty": -1.43}, "HSE06-D3(BJ)": {"highest_filled": -8.57, "lowest_empty": -1.24}}}}, "precursor_on_the_clean_surfaces": {"Ru(0001)": {"doubts": ["Some of these results are doubtful; see the notes after them."], "whole_molecule": {"held_by": "10 bonds between its C and the face's Ru, 3 bonds between its Ru and the face's Ru and 1 bond between its O and the face's Ru", "shortest_distances_Å": {"its C to the face's Ru": 2.0, "its Ru to the face's Ru": 2.66, "its O to the face's Ru": 2.19}, "its_most_stretched_bond": "Ru–C, by 61%", "bader_charge_of_the_bound_molecule_e": -1.39, "binding_energy_eV": {"r²SCAN+rVV10": -4.17, "rev-vdW-DF2": -3.54, "optB88-vdW": -3.2, "spread": "0.97 eV (23%)"}, "vibrations": "calculated", "desorption": {"log10_prefactor_per_second_at_250_C": 18.9, "log10_rate_constant_per_second": {"r²SCAN+rVV10": [-32.3, -22.5, -15.8], "rev-vdW-DF2": [-24.7, -16.3, -10.7], "optB88-vdW": [-20.7, -13.1, -8.0], "spread": [11.6, 9.4, 7.8]}}}, "fastest_reaction_by_r²SCAN+rVV10_at_250_C": {"equation": "Ru(tmm)(CO)₃ → C₇H₅O₃Ru* + H*, by C–H scission", "doubts": ["Its top is the highest structure on the lowest way through all that DFT's search calculated, and may be no true saddle.", "Some of these results are doubtful; see the notes after them."], "sort": "scission of one of its C–H bonds", "lengths_at_its_top_Å": {"C–H, parting": 1.57}, "bader_charge_of_the_gas's_atoms_at_its_end_e": -1.74, "reaction_energy_eV": {"r²SCAN+rVV10": -4.55, "rev-vdW-DF2": -3.88, "optB88-vdW": -3.49, "spread": "1.06 eV (23%)"}, "vibrations": "calculated", "log10_prefactor_per_second_at_250_C": 13.1, "notes_on_the_results": {"doubts": ["An approximate top stands in for its transition state, so its rate is rough."]}}, "other_reactions": [{"equation": "Ru(tmm)(CO)₃ → Ru(tmm)(CO)₂* + CO*", "doubts": ["Some of these results are doubtful; see the notes after them."], "r²SCAN+rVV10": {"reaction_energy_eV": -4.26}, "notes_on_the_results": {"doubts": ["At 250 °C its product mostly falls back.", "Its top has no imaginary vibration among the atoms that were moved, so it's very flat, or needs more of the face to move.", "Its reaction energy is that of a lower form of the product, to which no way was calculated."]}}], "notes_on_the_results": {"doubts": ["The bound molecule has a bond far longer than in the gas (Ru–C, by 61%), so it's only loosely called whole. Its binding, and the barriers that count from it, are those of a molecule that has already opened or partly come apart."]}}, "SiOCH": {"cell": "1.45 nm², 109 atoms before the gas, 1×1 k-points and 540 eV", "whole_molecule": {"held_by": "1 hydrogen bond between its O and the face's H", "shortest_distances_Å": {"its O to the face's H": 2.1}, "bader_charge_of_the_bound_molecule_e": 0.0, "binding_energy_eV": {"r²SCAN+rVV10": -0.62, "rev-vdW-DF2": -0.55, "optB88-vdW": -0.78, "HSE06-D3(BJ)": -0.7, "ωB97M-V": -0.64, "spread": "0.23 eV (37%)"}, "vibrations": "calculated", "desorption": {"log10_prefactor_per_second_at_250_C": 17.4, "log10_rate_constant_per_second": {"r²SCAN+rVV10": [11.4, 12.6, "at once"], "rev-vdW-DF2": [12.3, "at once", "at once"], "optB88-vdW": [9.5, 11.0, 12.0], "HSE06-D3(BJ)": [10.5, 11.8, 12.7], "ωB97M-V": [11.2, 12.4, "at once"], "spread": [2.8, null, null]}}}, "fastest_reaction_by_r²SCAN+rVV10_at_250_C": {"equation": "O–H* + Ru(tmm)(CO)₃ → O–Ru(CO)₃(tmm·H)*", "doubts": ["Some of these results are doubtful; see the notes after them."], "sort": "addition of the face's O–H to its tmm ligand and its Ru", "lengths_at_its_top_Å": {"O–H, parting": 0.99, "H–C, forming": 1.87, "Ru–O, forming": 2.7}, "bader_charge_of_the_gas's_atoms_at_its_end_e": 0.73, "reaction_energy_eV": {"r²SCAN+rVV10": -0.94, "rev-vdW-DF2": -0.77, "optB88-vdW": -1.09, "HSE06-D3(BJ)": -0.95, "ωB97M-V": -1.05, "spread": "0.32 eV (34%)"}, "vibrations": "calculated", "log10_prefactor_per_second_at_250_C": 13.0, "notes_on_the_results": {"doubts": ["By r²SCAN+rVV10 at 250 °C its product mostly falls back, so its rate rests on the assumed further step, and would be higher if that is quicker.", "Its saddle is very loose, or another motion's.", "Its reaction energy is that of a lower form of the product, to which no way was calculated."]}}, "other_reactions": [{"equation": "Ru(tmm)(CO)₃ → Ru(tmm)(CO)₂* + CO", "r²SCAN+rVV10": {"reaction_energy_with_the_by_product_in_the_gas_eV": 1.17}}]}}, "inhibitor_on_the_clean_surfaces": {"Ru(0001)": {"whole_molecule": {"held_by": "2 bonds between its S and the face's Ru", "shortest_distances_Å": {"its S to the face's Ru": 2.3}, "bader_charge_of_the_bound_molecule_e": -0.02, "binding_energy_eV": {"r²SCAN+rVV10": -1.94, "rev-vdW-DF2": -1.66, "optB88-vdW": -1.61, "spread": "0.33 eV (17%)"}, "vibrations": "calculated", "desorption": {"log10_prefactor_per_second_at_250_C": 18.5, "log10_rate_constant_per_second": {"r²SCAN+rVV10": [-3.5, 0.7, 3.5], "rev-vdW-DF2": [-0.3, 3.3, 5.8], "optB88-vdW": [0.4, 3.9, 6.2], "spread": [3.9, 3.2, 2.7]}}}, "fastest_reaction_by_r²SCAN+rVV10_at_250_C": {"equation": "CF₃C₂H₄SH → C₃H₄F₃S* + H*, by S–H scission", "doubts": ["Some of these results are doubtful; see the notes after them."], "sort": "scission of its S–H bond", "bader_charge_of_the_gas's_atoms_at_its_end_e": -0.55, "reaction_energy_eV": {"r²SCAN+rVV10": -3.33, "rev-vdW-DF2": -2.95, "optB88-vdW": -2.82, "spread": "0.51 eV (15%)"}, "vibrations": "calculated", "notes_on_the_results": {"doubts": ["No barrier was found on the path to its product, so its rate is an upper limit."]}}, "other_reactions": [{"equation": "CF₃C₂H₄SH → C₃H₄F₃S* + H*, by C–H scission", "doubts": ["Some of these results are doubtful; see the notes after them."], "r²SCAN+rVV10": {"reaction_energy_eV": -2.29}, "notes_on_the_results": {"doubts": ["Its reaction energy is that of a lower form of the product, to which no way was calculated."]}}]}, "SiOCH": {"cell": "1.45 nm², 109 atoms before the gas, 1×1 k-points and 570 eV", "whole_molecule": {"held_by": "1 hydrogen bond between its S and the face's H", "shortest_distances_Å": {"its S to the face's H": 2.28}, "bader_charge_of_the_bound_molecule_e": 0.02, "binding_energy_eV": {"r²SCAN+rVV10": -0.74, "rev-vdW-DF2": -0.65, "optB88-vdW": -0.91, "HSE06-D3(BJ)": -0.74, "ωB97M-V": -0.74, "spread": "0.26 eV (35%)"}, "vibrations": "calculated", "desorption": {"log10_prefactor_per_second_at_250_C": 17.3, "log10_rate_constant_per_second": {"r²SCAN+rVV10": [9.9, 11.3, 12.3], "rev-vdW-DF2": [10.9, 12.1, 13.0], "optB88-vdW": [7.9, 9.7, 10.9], "HSE06-D3(BJ)": [9.9, 11.3, 12.3], "ωB97M-V": [9.8, 11.3, 12.2], "spread": [3.0, 2.4, 2.1]}}}, "fastest_reaction_by_r²SCAN+rVV10_at_250_C": {"equation": "OH* + CF₃C₂H₄SH → C₃H₄F₃S* + H₂O", "sort": "condensation of its S–H with the face's O–H group", "lengths_at_its_top_Å": {"S–H, parting": 1.77, "Si–O, parting": 1.79, "H–O, forming": 1.11, "Si–S, forming": 2.45}, "reaction_energy_with_the_by_product_in_the_gas_eV": {"r²SCAN+rVV10": 0.43, "rev-vdW-DF2": 0.41, "optB88-vdW": 0.32, "HSE06-D3(BJ)": 0.32, "ωB97M-V": 0.41, "spread": "0.11 eV (26%)"}, "the_same_with_the_product_settled_to_a_lower_form_which_the_rates_do_not_use_eV": {"r²SCAN+rVV10": 0.3, "rev-vdW-DF2": 0.28, "optB88-vdW": 0.14, "HSE06-D3(BJ)": 0.18, "ωB97M-V": 0.27, "spread": "0.16 eV (53%)"}, "desorption_barrier_of_the_by_product_eV": {"r²SCAN+rVV10": 0.37, "rev-vdW-DF2": 0.33, "optB88-vdW": 0.39, "HSE06-D3(BJ)": 0.33, "ωB97M-V": 0.34, "spread": "0.06 eV (16%)"}, "vibrations": "calculated", "log10_prefactor_per_second_at_250_C": 11.7}, "other_reactions": [{"equation": "CF₃C₂H₄SH → C₃H₄F₃S* + H*, by S–H scission, opening one of the face's Si–O bonds", "r²SCAN+rVV10": {"reaction_energy_eV": 0.21}, "notes_on_the_results": {"doubts": ["At 250 °C its product mostly falls back."]}}]}}, "inhibitor_layers": {"Ru(0001)": {"form": "a layer of C₃H₄SF₃ from CF₃C₂H₄SH, held by S–Ru bonds (CF₃C₂H₄SH → C₃H₄SF₃* + ½ H₂)", "molecules_in_the_cell": 9, "molecules_per_nm2": 5.7, "height_Å": 6.9, "bonds_to_the_face": {"S–Ru": {"for_each_molecule": 2.9, "mean_Å": 2.38}}, "share_of_the_face_hidden_from_above": 1.0, "widest_opening_from_above_Å": 0.1, "widest_opening_with_one_missing_Å": 2.9, "energy_of_adding_the_first_eV": {"r²SCAN+rVV10": -2.68, "rev-vdW-DF2": -2.43, "optB88-vdW": -2.36, "spread": "0.32 eV (12%)"}, "loss_by_heat": {"equation": "C₃H₄F₃S* → C₃H₄F₃* + S*", "doubts": ["Some of these results are doubtful; see the notes after them."], "reaction_energy_eV": {"rev-vdW-DF2": 0.36, "optB88-vdW": 0.33}, "vibrations": "calculated and estimated", "log10_rate_of_crossing_its_top_per_molecule_per_second": {"rev-vdW-DF2": [3.8, 5.6, 6.8], "optB88-vdW": [4.1, 5.8, 7.0]}, "notes_on_the_results": {"doubts": ["By r²SCAN+rVV10 at 250 °C its product mostly falls back, so its rate of crossing is an upper limit on its decomposing by this path.", "In C₃H₄F₃S* → C₃H₄F₃* + S* nothing was followed to the gas. Its products lie where the path ended, which may be far above their lowest places. So the molecule may decompose nearly as fast as it crosses that top.", "The layer is crowded, in that its weakest molecule gains 1.0 eV less than a lone one in r²SCAN+rVV10. Any one molecule's loss can relieve that, so a fast loss may only thin the layer."]}}}, "SiOCH": {"no_layer": "No layer was built, since by r²SCAN+rVV10 the whole molecule leaves within a second even at 100 °C, and no reaction that was found would leave a lasting product within an hour at 1 kPa and up to 400 °C."}}, "precursor_on_a_full_layer": {"Ru(0001)": {"note": "These take the layer as given, though r²SCAN+rVV10 doesn't show it to stay at 150 or 250 or 350 °C.", "cell": "1.57 nm², with 199 atoms in the slab and its layer, 2×2 k-points and a cutoff of 570 eV", "whole_molecule": {"held_by": "no bond or hydrogen bond, going by distances", "shortest_distances_Å": {"its C to an inhibitor's F": 3.06}, "height_of_its_Ru_above_the_undisturbed_layer's_highest_heavy_atom_Å": 4.1, "bader_charge_of_the_bound_molecule_e": 0.03, "binding_energy_eV": {"r²SCAN+rVV10": -0.31, "rev-vdW-DF2": -0.23, "optB88-vdW": -0.39, "spread": "0.16 eV (52%)"}, "vibrations": "estimated", "desorption": {"log10_rate_constant_per_second": {"r²SCAN+rVV10": ["at once", "at once", "at once"], "rev-vdW-DF2": ["at once", "at once", "at once"], "optB88-vdW": ["at once", "at once", "at once"]}}}}}, "precursor_on_a_layer_with_one_molecule_missing": {"Ru(0001)": {"note": "These take the layer as given, though r²SCAN+rVV10 doesn't show it to stay at 150 or 250 or 350 °C.", "cell": "1.57 nm², with 188 atoms in the slab and its layer, 2×2 k-points and a cutoff of 570 eV", "whole_molecule": {"held_by": "no bond or hydrogen bond, going by distances", "shortest_distances_Å": {"its O to an inhibitor's C": 2.88}, "height_of_its_Ru_above_the_undisturbed_layer's_highest_heavy_atom_Å": 1.9, "bader_charge_of_the_bound_molecule_e": 0.02, "binding_energy_eV": {"r²SCAN+rVV10": -0.7, "rev-vdW-DF2": -0.58, "optB88-vdW": -0.84, "spread": "0.26 eV (37%)"}, "vibrations": "estimated", "desorption": {"log10_prefactor_per_second_at_250_C": 17.6, "log10_rate_constant_per_second": {"r²SCAN+rVV10": [10.6, 11.9, 12.8], "rev-vdW-DF2": [11.9, 13.0, "at once"], "optB88-vdW": [8.9, 10.6, 11.7], "spread": [3.0, 2.4, null]}}}, "other_reactions": [{"equation": "Ru(tmm)(CO)₃ → C₇H₅O₃Ru* + H*, by C–H scission", "doubts": ["Some of these results are doubtful; see the notes after them."], "notes_on_the_results": {"doubts": ["The search met a form of the layer that lies 0.25 eV below the one that it was given, and its energies count from that.", "The search moved inhibitors by up to 1.6 Å across the face, and the energies include that. No barrier to those moves was calculated, so the layer may block more than this shows."]}}], "notes_on_the_results": {"doubts": ["The search met a form of the layer that lies 0.25 eV below the one that it was given, and its energies count from that."]}}}, "comparison": {"about": "These are calculated steps on ideal slabs, and no forecast of whether or where a film grows, even where the methods agree. A rule that we built on such steps called 22 of 50 published cases of selective deposition rightly (44%), where always saying “no selectivity” gets 25. What follows comes from the same states as the rates above. The precursor's uptake is how often an empty site gains it for at least a second. Where the bound molecule stays that long, every collision is assumed to count, less any that a calculated saddle before that state turns back. Otherwise it's the collisions times the chance of its likeliest reaction that leaves its central atom there. It has a range where a product can fall back or carry that atom off, or where the whole molecule, if it ignored its neighbours, would fill most sites but leaves within a second, as the further step that uses that state up takes a second or no time. Where r²SCAN+rVV10 has a by-product leave within that second, its calculated exit is the further step, and gives no range. By our own criterion the inhibitor stays where a lone molecule takes the layer's form within 100 s at 100 Pa, and then can't return to the gas within a second. A form that loses an H to a metal, or an acidic one to a bare metallic nitride's N or a metal's adsorbed O (whose hop to the metal is assumed), stays instead unless it's over 0.2 eV uphill in free energy, with that H adsorbed or gone as H₂ at 0.1 Pa, and always where we lack the H's energy. The layer is then taken to be complete, unless heat removes one of its molecules, or takes one over the top of a scission on a metal (other than a β hydrogen's), within a second, which may only thin it, and the precursor then has no rate. Nor has it where a form that wouldn't last crosses such a top, or loses one of two fragments other than H, sooner than it returns to the gas. Otherwise, where no form stays the surface is taken to be clean, though a few molecules may still break there, and where only another form does, whose layer wasn't calculated, the precursor has no rate. A layer is full by our own cut-off on what a further molecule gains, and a missing molecule's site is as it was before the inhibitor came. Further bonds, cross-links and reactions of a molecule's leftover ligands are left out, and only a few sorts of loss were searched. A form that has given off a by-product is assumed not to return, though on a hydroxylated oxide it might, by taking a neighbouring OH's proton.", "the_inhibitor's_fate": {"Ru(0001)": {"r²SCAN+rVV10": ["thins or decomposes", "thins or decomposes", "thins or decomposes"], "rev-vdW-DF2": ["thins or decomposes", "thins or decomposes", "thins or decomposes"], "optB88-vdW": ["thins or decomposes", "thins or decomposes", "thins or decomposes"]}, "SiOCH": {"r²SCAN+rVV10": ["reacts too slowly to stay", "reacts too slowly to stay", "reacts too slowly to stay"], "rev-vdW-DF2": ["reacts too slowly to stay", "reacts too slowly to stay", "reacts too slowly to stay"], "optB88-vdW": ["reacts too slowly to stay", "reacts too slowly to stay", "reacts too slowly to stay"], "HSE06-D3(BJ)": ["reacts too slowly to stay", "reacts too slowly to stay", "reacts too slowly to stay"], "ωB97M-V": ["reacts too slowly to stay", "reacts too slowly to stay", "reacts too slowly to stay"]}}, "log10_of_the_precursor's_uptake_on_Ru(0001)_over_that_on_SiOCH": {"without the inhibitor": {"r²SCAN+rVV10": [11.0, 10.3, "8.9 to 11.4"], "rev-vdW-DF2": [11.2, "9.9 to 11.8", "9.0 to 12.7"], "optB88-vdW": [8.2, "7.5 to 8.8", "7.0 to 10.2"], "spread": [3.0, 3.0, 2.5]}}, "at_250_C": {"without the inhibitor": "By r²SCAN+rVV10, on Ru(0001) the precursor binds by 4.2 eV and stays, and is assumed to be taken up at every collision, which is an upper limit, as any barrier on its way in is left out. On Ru(0001) its bound state already has a bond far longer than in the gas, and so is partly reacted. On SiOCH the precursor is taken up by reacting (O–H* + Ru(tmm)(CO)₃ → O–Ru(CO)₃(tmm·H)*), at about 10^-6 s⁻¹. On SiOCH that reaction may have an easier way than the one that is given, so the rate may be too low. Its calculated uptake is at least tenfold faster on Ru(0001) by all 3 methods."}}, "run_times": {"about": "Measured hours of all the calculations that this pair draws on, most of which other records share. A card is a GPU.", "programs": ["dft", "dft", "PET-MAD-S 1.6.0", "dft-python", "simple-dftd3 1.7"], "r²SCAN+rVV10": {"core_hours": 2286.07}, "rev-vdW-DF2": {"core_hours": 395.98}, "optB88-vdW": {"core_hours": 376.43}, "HSE06-D3(BJ)": {"core_hours": 17.34, "card_hours": 0.05}, "ωB97M-V": {"core_hours": 27.73, "card_hours": 0.1}, "searches, and other runs": {"core_hours": 1095.81, "card_hours": 0.24}}}